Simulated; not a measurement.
{"formula": "KNaSnS3", "space_group": "Cmcm", "property": "relaxed structure and formation energy", "method": {"name": "r²SCAN+rVV10", "program": "dft"}, "notes": ["The values with spin–orbit coupling rest on a further run, with no atom moved. All the others leave it out.", "The hull is built from a list of measured and predicted phases of these elements, in the same method. Most of those were relaxed by a learned potential and then loosely by DFT, which in a few left the potential's cell as it was.", "A label such as S1 counts that element's sites, in the structure's order.", "The formation energy is relative to bcc K, bcc Na, grey Sn and orthorhombic S₈.", "Our list of phases has no other structure of this formula, so none was compared.", "The gap in r²SCAN+rVV10 is typically 20 to 30% too narrow, by our tests."], "values": {"formation_energy_eV_per_atom": -1.009, "energy_above_hull_meV_per_atom": 69, "cohesive_energy_eV_per_atom": 3.47, "band_gap_eV": 1.28, "gap_is_direct": false, "least_direct_gap_eV": 1.32, "density_g_per_cm3": 2.87, "volume_Å3_per_atom": 26.75, "magnetic_order": "none", "formation_energy_with_spin_orbit_eV_per_atom": -1.007, "band_gap_with_spin_orbit_eV": 1.28, "least_direct_gap_with_spin_orbit_eV": 1.32, "dimensions_of_bonding": 3, "is_polar": false, "nearest_neighbours_Å": {"Sn–S": 2.33, "Na–S": 2.88, "K–S": 3.25}, "neighbours": {"K": "8 S (2 at 3.25, 4 at 3.34 and 2 at 3.96 Å), 2 Sn at 3.69 Å and 2 K at 3.96 Å [1 more S at 4.68 Å]", "Na": "6 S (4 at 2.88 and 2 at 2.94 Å) [NaS₆ octahedron, angles 86 to 94°]", "Sn": "4 S (2 at 2.33 and 2 at 2.53 Å) [SnS₄ tetrahedron, angles 103 to 114°]", "S1": "2 Sn at 2.53 Å (103° apart), 2 Na at 2.94 Å and 2 K at 3.25 Å", "S2": "1 Sn at 2.33 Å, 2 Na at 2.88 Å and 3 K (2 at 3.34 and 1 at 3.96 Å)"}, "shortest_distances_of_other_pairs_Å": {"Na–Sn": 3.48, "Na–Na": 3.96, "Sn–Sn": 3.96}, "lowest_mixture_of_other_formulas": [{"formula": "K2SnS3", "space_group": "P-1", "share_of_atoms": 0.5, "formation_energy_eV_per_atom": -1.102, "structure_is_from": "the Materials Project"}, {"formula": "Na2SnS3", "space_group": "C2/c", "share_of_atoms": 0.5, "formation_energy_eV_per_atom": -1.053, "structure_is_by_analogy": true}], "energy_above_that_mixture_meV_per_atom": 69}, "structure": {"cell": {"a": 3.962, "b": 14.507, "c": 11.17}, "sites": [["K", "4c", 0, 0.2591, 0.25], ["Na", "4a", 0, 0, 0], ["Sn", "4c", 0, 0.5448, 0.25], ["S", "4c", 0, 0.9365, 0.25], ["S", "8f", 0, 0.3683, 0.575]], "relaxed_in": "r²SCAN+rVV10", "before_relaxation": {"source": "a calculated one from the Alexandria database", "space_group": "Cmcm", "cell": {"a": 3.989, "b": 14.957, "c": 12.188}, "sites": [["K", "4c", 0, 0.2429, 0.25], ["Na", "4a", 0, 0, 0], ["Sn", "4c", 0, 0.5307, 0.25], ["S", "4c", 0, 0.9246, 0.25], ["S", "8f", 0, 0.3817, 0.5901]]}}, "notes_on_the_results": {"notes": ["DFT reaches this structure both by itself and after a learned potential has taken the relaxation's first steps. No distortion of lower symmetry was looked for, except any that an order of spins or orbitals brings, so the crystal may be unstable against one.", "Through its 6 S, Na shares edges with 2 Na and 4 Sn, and corners with 2 Na (Na–S–Na 144°). Through its 4 S, Sn shares edges with 4 Na, and corners with 2 Sn (Sn–S–Sn 103°). That count leaves out K.", "No moments survive from a start with parallel spins.", "The band gap is indirect, from the zone-boundary point k = (0, 1, 0) to Γ. The least direct gap lies at Γ. Here k is in the reciprocal axes of the conventional cell."], "on_the_method": {"known_error": "On compounds with a large volume per atom in our tests, it missed measured formation enthalpies by 0.06 eV per atom and volumes by 1.7% on average. Its competing phases and elements may have used any of our builds. Put on one zero, their energies agreed within 0.13 meV per atom in nine of ten, but about one magnetic run in fifty ended in another state."}}, "run_times": {"relaxation_and_ground_state": ["The learned potential PET-MAD, first guess at the structure, which DFT may not use (12 atoms): 12 s on 4 vCPUs (AMD EPYC).", "r²SCAN+rVV10 single point, 4 runs (12 atoms): from 11 s (24 k-points) to 22 s (24 k-points, spin-polarised) on 4 vCPUs (Intel Xeon), summing to 74 s.", "r²SCAN+rVV10 relaxation, 3 runs (12 atoms): from 14 s (24 k-points, 2 steps) to 23 s (24 k-points, 7 steps) on 4 vCPUs (Intel Xeon), summing to 58 s.", "r²SCAN+rVV10 single point with band energies (12 atoms, 40 k-points, bands at 66 k-points): 8 s on 16 vCPUs (Intel Xeon).", "r²SCAN+rVV10 single point with band energies (12 atoms, 40 k-points, bands at 16 k-points): 13 s on 4 vCPUs (Intel Xeon).", "r²SCAN+rVV10+SOC single point with band energies (12 atoms, 24 k-points, bands at 7 k-points): 12 s on 16 vCPUs (Intel Xeon).", "Together these used 16 vCPU-minutes."]}}